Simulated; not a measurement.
{"formula": "KCd(NO2)3", "space_group": "R3", "property": "electric field gradients and quadrupole couplings", "method": {"name": "r²SCAN", "program": "dft", "known_error": "In our tests on 74 crystals, 83 quadrupole couplings of various elements lay typically 10% from the measured ones, and within 25% four times in five, though small ones can be far off."}, "notes": ["The gradients are for atoms at rest. Vzz is the tensor's principal value of largest size. A coupling is the size of eQVzz/h, for the isotope's tabulated quadrupole moment Q (Stone, IAEA, INDC(NDS)-0833, 2021). A site's number counts its element's sites in the structure's order.", "The remaining notes are on the crystal's structure and ground state.", "The gap in r²SCAN is typically 20 to 30% too narrow, by our tests."], "caution": "The crystal's structure or ground state is in some doubt; see the notes after the results.", "structure": {"cell": {"a": 7.589, "c": 9.032}, "sites": [["K", "3a", 0, 0, 0], ["Cd", "3a", 0, 0, 0.4726], ["N", "9b", 0.1676, 0.3882, 0.317], ["O", "9b", -0.0004, 0.2331, 0.289], ["O", "9b", 0.1146, 0.7385, 0.4253]], "relaxed_in": "r²SCAN", "starting_structure": "a measured one from the Crystallography Open Database"}, "values": {"sites": {"K": {"Vzz_1e21_V_per_m2": -0.26, "asymmetry": 0.0, "isotope": "39K", "quadrupole_coupling_size_MHz": 0.386, "highest_NQR_line_MHz": 0.193}, "Cd": {"Vzz_1e21_V_per_m2": -2.13, "asymmetry": 0.0}, "N": {"Vzz_1e21_V_per_m2": -11.0, "asymmetry": 0.32, "Vzz_axis": "at 57° to its shortest bond (to O)", "isotope": "14N", "quadrupole_coupling_size_MHz": 5.42, "highest_NQR_line_MHz": 4.49}, "O1": {"Vzz_1e21_V_per_m2": -18.1, "asymmetry": 0.71, "isotope": "17O", "quadrupole_coupling_size_MHz": 11.2, "highest_NQR_line_MHz": 3.11}, "O2": {"Vzz_1e21_V_per_m2": -19.0, "asymmetry": 0.57, "isotope": "17O", "quadrupole_coupling_size_MHz": 11.8, "highest_NQR_line_MHz": 3.34}}}, "ground_state": {"method": "r²SCAN", "program": "dft", "energy_above_hull_meV_per_atom": 112, "magnetic_order": "none"}, "notes_on_the_results": {"notes": ["By Löwdin's projections, N's p orbital along the axis of Vzz holds 1.39 electrons, and the two across it 0.94 each on average. These counts move charge from anions to cations, so they compare only between sites with like neighbours, and to about 0.03 electron. In our tests such counts followed large changes of a gradient, but not always those of about 10%.", "The remaining notes are on the crystal's structure and ground state.", "Learned potentials relaxed some other structures of this formula and put them higher, and DFT didn't calculate them, so one may still be lower."]}, "run_times": {"this_property": ["r²SCAN single point with electric field gradients (11 atoms, 250 k-points): 15 s on 4 vCPUs (AMD EPYC).", "r²SCAN single point (11 atoms, 250 k-points): 18 s on 4 vCPUs (AMD EPYC).", "Together these used 2.2 vCPU-minutes."]}}